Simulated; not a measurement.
{"step": "SiHCl3* → SiCl3* + H*", "covered_by": "C6H6*, 3 in the cell, or 1.8 a nm²", "abbreviations": {"C6H6": "benzene, C6H6"}, "face": "tetragonal MoSi₂(112)", "about": "Part of a network of reactions for the thermal atomic layer deposition of MoSi2 on itself. The slab was cut from the crystal at rev-vdW-DF2's lattice (a = 3.215, c = 7.867 Å), and is 8.3 Å thick, with its lowest 57% of atoms held and Si outermost. In rev-vdW-DF2 it had the lowest surface energy of 19 endings of 9 low-index faces that aren't polar, each in its smallest cell, at chemical potentials midway between those of the film's equilibria with its two neighbouring solids. In rev-vdW-DF2's tests of this slab with Cl, CO and an adatom, a finer k-mesh than the energies' moved an energy of adsorption by up to 0.02 eV (1.8%), a wider cell (where the site was the same) by 0.03 eV (2.3%), and more held layers by 0.09 eV (7.4%), where the percentages are of those energies' mean size. Its outer atoms shift off their symmetric places, in patterns that lie within 0.02 eV a cell of one another. The film is taken to be this form of the crystal, though it may grow in another, or be amorphous.", "method": "Plane-wave PAW DFT in our DFT code. rev-vdW-DF2 made the structures and vibrations, from starts that learned potentials proposed, and r²SCAN+rVV10, optB88-vdW and RPBE are single points on those structures. optB88-vdW is close kin to rev-vdW-DF2, so their agreement shows little. RPBE has no dispersion, so it binds large fragments too weakly, to the slab and to each other. A star marks what is adsorbed. Energies are electronic, with no zero-point energy unless they say so. PET-MAD ran with D3 dispersion. The slab is Mo32Si80, with its lowest 64 atoms held, in a cell of 1.65 nm² by 27.5 Å, with a dipole correction. Its k-mesh is 2×2 shifted for structures and 2×2 shifted for energies, which are extrapolated from a Gaussian smearing of 0.2 eV. Each energy had a search for lower electronic states. rev-vdW-DF2's also tested for a magnet, and the other methods have spin only where it found one. In a bond or a structure the slab's atoms are marked (s) and the layer's (l), and z is from the slab's highest atom under the layer alone. Atoms count as bonded within 1.22 times the sum of their covalent radii plus 0.1 Å, and hollows of different stacking aren't told apart. Wavenumbers are with the slab held still, so by the reduced mass the stretch of a bond to one of its atoms is too low, by up to about half where that atom is much the lighter. The layer is held still too, so the stretch of a heavy atom's bond to one of its light atoms can be several times too low. The layer's copies are spectators, and whatever the equation names is added to them. Every structure has that same count, which stay whole on the slab but are arranged anew, and its energy is taken against the layer alone, as its own search arranged it, which needn't be the lowest way. What is added can squeeze the spectators into the rest of a small cell, which can cost more than on a wide face at this coverage. Only a metal atom that is added, bare or in a complex, may bond to spectators, and not if one of its ligands is their like. Any other bond to one counts as another species, and so as another step. Whether such a layer would form, or last at a process's temperature, isn't tested here. Each reactant and product is at its lowest found, in a cell of its own with the whole layer. But SiHCl3* was sought by landing the free molecule, so a lower form may lie behind a barrier. A path may pass through such a form, and the values still count from the given one.", "the_layer_alone_in_rev-vdW-DF2": {"copies_by_their_bonds": {"C to 1 Si (×2)": 3}}, "search": "The learned potential PET-MAD began 18 scans and 40 guesses with the bonds half made, tried tops in 80 further arrangements of the spectators, and refined the lowest. DFT tried 2 of its lowest paths, and a lower one may exist. Moves between sites, of the spectators too, are taken to be faster than the step.", "known_errors": ["Against 15 barriers of small molecules on Ru, Rh, Ir and NiAl, derived from measurements (three are those of functionals that match molecular beams, one of them RPBE), the mean absolute error was 0.41 eV (46% of the mean size) in rev-vdW-DF2, 0.50 (55%) in r²SCAN+rVV10, 0.35 (39%) in optB88-vdW and 0.16 (18%) in RPBE. On average rev-vdW-DF2 put the 7 from the gas 0.56 eV (77%) too low, the 5 splittings on the surface 0.29 eV (31%) too low and the 3 recombinations 0.28 eV (22%) too high. In rev-vdW-DF2, 29 differences between them of over 0.2 eV (0.87 on average) were 58% off, and 86% had the right sign. So rev-vdW-DF2 missed our pass mark (0.2 eV and 25%, with differences under 50% off and 85% right in sign). RPBE met it. Trends between faces are barely tested. No measured case had a halogen, a precursor or a large ligand, or was on Mo or a silicide.", "That check is of clean faces. Among spectators only two values were checked, water's binding among O on Ru and CO's barrier to burning among O on Rh (with 0.44 of a layer, against the measured 0.5), and the mean absolute error was 0.18 eV (20% of the mean size) in rev-vdW-DF2, 0.33 (37%) in r²SCAN+rVV10, 0.18 (21%) in optB88-vdW and 0.27 (30%) in RPBE. These are too few for a pass.", "A lower arrangement may exist. A fragment that is no step's reactant has seldom had such a start.", "Of 161 random states and tops on covered faces, a search twice as long from another seed found one lower by over 0.1 eV for 29 (18%), by 1.12 eV at most, and only a higher one for 25. It found one for 1 of the 2 that had none.", "In 14 random cases with no spin in the narrower cells, VASP's r²SCAN+rVV10 gave the saddles' heights over their two ends within 0.008 eV of this program's on average (1.0% of their mean size), and 0.04 eV at worst."], "outcome": "On the lowest proposed path DFT couldn't converge this step's saddle, so the barrier is only an estimate, which may be too high or too low. The top is no stationary point: DFT relaxed it with its reacting coordinates held where PET-MAD's path was highest, and with springs on any other bond within the adsorbate that was about to part. Its distances from the slab were held too, as a first relaxation slid away from that point or was otherwise unsound. ", "top_above_the_reactants_eV": {"clean": {"rev-vdW-DF2": 0.5, "r²SCAN+rVV10": 0.59, "optB88-vdW": 0.55, "RPBE": 0.67}}, "top_above_the_free_molecule_eV": {"clean": {"rev-vdW-DF2": 0.1, "r²SCAN+rVV10": 0.18, "optB88-vdW": 0.05, "RPBE": 0.9}}, "in_rev-vdW-DF2": {"apart": {"SiHCl3*": "it lies clear of the slab", "H*": "H to 1 Si"}, "at_the_top": {"bonds_to_the_slab_Å": {"Si2–Si(s)": [2.79], "H3–Si(s)": [1.73]}, "own_bonds_Å": {"Cl1–Si2": 2.12, "Si2–H3": 1.61, "Si2–Cl4": 2.1, "Si2–Cl5": 2.11}, "bader_charge_e": -0.51, "bader_charges_e": {"Cl1": -0.72, "Si2": 2.26, "H3": -0.58, "Cl4": -0.73, "Cl5": -0.73}, "work_function_eV": {"the_layer_alone": 4.27, "with_it": 4.75}, "wavenumbers_cm-1": "67i 21 39 55 85 95 153 175 212 352 432 453 515 910 1351", "to_the_nearest_spectators_Å": ["Cl5–H(l) 2.80", "Cl5–H(l) 2.86", "Cl5–H(l) 4.34"], "structure_Å": "Cl1 0.00 0.00 3.87; Si2 -0.68 1.04 2.16; H3 -0.26 -0.29 1.35; Cl4 -2.70 1.34 2.64; Cl5 0.35 2.87 2.44; Si(s) -0.65 1.80 -0.53; Si(s) 0.25 -0.96 -0.17; H(l) 0.19 5.66 2.51; H(l) 3.20 2.65 2.52; H(l) 2.47 6.65 2.38"}}, "notes": ["Some of the clean face's values are from a cell of another width.", "In RPBE the reactant lies above the free molecule at this structure, so barriers and rates from that state mean little there."], "doubts": ["The barrier to getting through the layer from the gas has no estimate here, and may be what limits this step.", "Some of these results are doubtful; see the notes after them."], "notes_on_the_results": {"doubts": ["In rev-vdW-DF2 2 of 4 starts of H* didn't stay as they were. The lowest of those bonded to a spectator, or changed or pushed off one, 0.05 eV below the given state, which may be short-lived.", "Another path has a saddle in rev-vdW-DF2, at +0.23 eV from this top."]}, "run_times": ["a search for a fragment's layers with the learned potential PET-MAD (172 atoms): 1,796 s on 16 vCPUs (AMD EPYC).", "anneals by molecular dynamics, and relaxations with a learned potential, and not DFT (148 atoms): 67 s on one shared H100.", "relaxations with a learned potential, and not DFT (148 atoms): 3 s on one shared H100.", "rev-vdW-DF2 relaxation of a slab in our DFT code, 4 runs (148 atoms): 180 to 809 s each on 16 vCPUs (AMD EPYC).", "rev-vdW-DF2 single point on a slab in our DFT code, with a search for lower electronic states, 4 runs (148 to 153 atoms): 74 to 316 s each on 16 vCPUs (AMD EPYC, Intel Xeon).", "a search for a fragment's poses with the learned potential PET-MAD (117 atoms): 545 s on 16 vCPUs (Intel Xeon).", "a search for a step's saddles with the learned potential PET-MAD, 2 runs (117 to 153 atoms): 1,418 to 3,945 s each on 16 vCPUs (Intel Xeon).", "a search for a fragment's poses among spectators with the learned potential PET-MAD (153 atoms): 870 s on 16 vCPUs (AMD EPYC).", "rev-vdW-DF2 search for a saddle and its ends in our DFT code, with the learned potential PET-MAD choosing the steps, 2 runs (153 atoms): 6,282 to 7,938 s each on 16 vCPUs (Intel Xeon).", "r²SCAN+rVV10 single point on a slab in our DFT code, with a search for lower electronic states, 2 runs (148 to 153 atoms): 122 to 161 s each on 16 vCPUs (AMD EPYC, Intel Xeon).", "optB88-vdW single point on a slab in our DFT code, with a search for lower electronic states, 2 runs (148 to 153 atoms): 43 to 60 s each on 16 vCPUs (AMD EPYC, Intel Xeon).", "RPBE single point on a slab in our DFT code, with a search for lower electronic states, 2 runs (148 to 153 atoms): 35 to 43 s each on 16 vCPUs (AMD EPYC, Intel Xeon).", "rev-vdW-DF2 relaxation of a held top in our DFT code, with the learned potential PET-MAD choosing the steps, 2 runs (153 atoms): 120 to 175 s each on 16 vCPUs (AMD EPYC, Intel Xeon).", "rev-vdW-DF2 force constants of an adsorbate by finite differences in our DFT code (153 atoms): 1,037 s on 16 vCPUs (Intel Xeon)."]}